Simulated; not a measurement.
{"formula": "TaSn2", "space_group": "Fddd", "property": "surface energy and work function", "of": {"face": "(0 0 1)", "terminations": ["Sn, with Ta at 0.79 Å beneath it as cut", "2 Sn, with Sn at 1.57 Å beneath it as cut"]}, "method": {"name": "r²SCAN on a slab", "program": "dft", "known_error": "In our r²SCAN tests, work functions were 0.2 eV too low on average and up to 0.7 (37 faces of 16 crystals), and five elements' mean surface energies within 21% of measurement; compounds' are untested."}, "notes": ["The surface stress is rough: in our test on one face of a metal, it went from 0.8 to 1.9 N/m with the mesh and the thickness.", "The cut breaks 32.3 Sn–Sn (3.13 to 3.64 Å) and 14.4 Ta–Sn (2.87 to 2.96 Å) bonds per nm², for the two new faces together.", "The slab's two sides differ, so its energy and stress are their means, and any pair of numbers is in the order of the terminations.", "The slab is bare and stoichiometric. A learned potential (PET-OMat) chose its cut and starting positions, from which r²SCAN relaxed it, with its middle held. A reconstruction may have been missed, and no other thickness was tried.", "The values leave out spin–orbit coupling.", "The remaining notes are on the crystal's structure and ground state.", "r²SCAN puts grey tin, the reference for Sn, about 0.1 eV per atom too far below white tin, the metal (against the real difference in Mehl et al., arXiv:2010.07168). So a metal's formation energy can be about 0.1 eV too high for each Sn atom, as our fit to measured intermetallics also finds, with a wide scatter. That changes its energy above the hull only where elemental Sn is a competing phase."], "values": {"mean_surface_energy_J_per_m2": 1.13, "work_function_eV": [4.38, 4.81], "mean_tensile_surface_stress_averaged_over_directions_N_per_m": 1.3, "outer_atoms_move_out_from_slab_middle_A": [{"Sn": -0.02}, {"Sn": 0.1}]}, "structure": {"origin_choice": 2, "cell": {"a": 5.68, "b": 9.809, "c": 19.26}, "sites": [["Ta", "16g", 0.125, 0.125, 0.2526], ["Sn", "16f", 0.125, 0.2928, 0.125], ["Sn", "16g", 0.125, 0.125, 0.5436]], "relaxed_in": "r²SCAN", "starting_structure": "a measured one from the Crystallography Open Database", "slab": {"atoms": 24, "thickness_A": 19.3, "surface_cell": {"a": 5.68, "b": 5.67, "gamma": 59.9}}}, "ground_state": {"method": "r²SCAN", "program": "dft", "energy_above_hull_meV_per_atom": 47, "magnetic_order": "none"}, "notes_on_the_results": {"notes": ["Another cut of this face gives 1.13 J/m²."]}, "run_times": {"this_property": ["The learned potential PET-OMat, first guess at the structure, which DFT may not use (12 atoms): 10 s on 4 vCPUs (AMD EPYC).", "The learned potential PET-OMat, screening and relaxations of candidate slabs, 3 runs (at most 112 atoms): from 32 s (1 face) to 3.0 min (14 faces) on 16 vCPUs, summing to 5.3 min.", "r²SCAN relaxation in a fixed cell, 6 runs (cell with vacuum): from 3.1 min (36 atoms, 28 k-points, 5 steps) to 15 min (36 atoms, 28 k-points, 6 steps) on 16 vCPUs, summing to 47 min.", "r²SCAN single point, 9 runs: from 37 s (12 atoms, 750 k-points) to 7.2 min (36 atoms, 60 k-points, cell with vacuum) on 16 vCPUs, summing to 17 min.", "Together these used 18 vCPU-hours.", "These runs were for 6 cuts of its faces together."]}}